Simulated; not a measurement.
{"formula": "C16H17NO4S2", "space_group": "P-1", "property": "effective masses", "method": {"name": "r²SCAN+rVV10 without spin–orbit coupling or phonons, as the bare bands' conductivity masses, averaged over each edge's carriers at 300 K", "program": "The DFT code and BoltzTraP2 26.3.1"}, "notes": ["A carrier's mass is the harmonic mean over directions.", "The distance to the next band is the least at one k-point, among the states within 0.1 eV of the edge.", "A density-of-states mass gives the effective density of states at 300 K, and can lie under the conductivity mass where a band isn't parabolic.", "Values are capped at 50 mₑ. A heavier mass is only rough, and the interpolation's noise can make it far too light.", "Coordinates of k are in the reciprocal axes of the conventional cell.", "The remaining notes are on the crystal's structure and ground state.", "In a crystal of molecules, the gap in r²SCAN+rVV10 was typically 35 to 45% narrower than by G₀W₀ in our tests."], "caution": "Some of these results are doubtful; see the notes after them.", "structure": {"cell": {"a": 6.875, "b": 7.87, "c": 14.485, "alpha": 75.49, "beta": 87.05, "gamma": 77.88}, "sites": [["C", "2i", 0.0185, 0.2948, 0.4009], ["C", "2i", 0.0306, 0.9649, 0.6479], ["C", "2i", 0.0622, 0.6301, 0.1255], ["C", "2i", 0.0676, 0.2148, 0.9429], ["C", "2i", 0.0837, 0.1646, 0.3496], ["C", "2i", 0.1567, 0.7018, 0.5465], ["C", "2i", 0.2048, 0.9621, 0.5953], ["C", "2i", 0.2096, 0.4895, 0.8106], ["C", "2i", 0.2673, 0.1698, 0.2979], ["C", "2i", 0.2529, 0.2261, 0.633], ["C", "2i", 0.2682, 0.8293, 0.545], ["C", "2i", 0.2878, 0.4433, 0.3448], ["C", "2i", 0.3492, 0.0314, 0.2444], ["C", "2i", 0.349, 0.1954, 0.0472], ["C", "2i", 0.3632, 0.3047, 0.2963], ["C", "2i", 0.3545, 0.3443, 0.8773], ["H", "2i", 0.0218, 0.9304, 0.3153], ["H", "2i", 0.0156, 0.8213, 0.9917], ["H", "2i", 0.1137, 0.5178, 0.0918], ["H", "2i", 0.1059, 0.0986, 0.9117], ["H", "2i", 0.1094, 0.3051, 0.6041], ["H", "2i", 0.1912, 0.6743, 0.1447], ["H", "2i", 0.1594, 0.6053, 0.8418], ["H", "2i", 0.2023, 0.6023, 0.5057], ["H", "2i", 0.2371, 0.1741, 0.7099], ["H", "2i", 0.2839, 0.5321, 0.7429], ["H", "2i", 0.3402, 0.8959, 0.2846], ["H", "2i", 0.365, 0.3086, 0.62], ["H", "2i", 0.4037, 0.8322, 0.5035], ["H", "2i", 0.4233, 0.2389, 0.8416], ["H", "2i", 0.4711, 0.401, 0.8988], ["H", "2i", 0.4991, 0.3137, 0.2562], ["H", "2i", 0.5025, 0.0368, 0.2224], ["O", "2i", 0.0418, 0.4272, 0.7893], ["O", "2i", 0.1244, 0.4228, 0.4019], ["O", "2i", 0.322, 0.0839, 0.5872], ["O", "2i", 0.3573, 0.5752, 0.3415], ["N", "2i", 0.2531, 0.2623, 0.9632], ["S", "2i", 0.2087, 0.0699, 0.1358], ["S", "2i", 0.4241, 0.7773, 0.9327]], "relaxed_in": "r²SCAN+rVV10", "starting_structure": "a measured one from the Crystallography Open Database"}, "values": {"electron_mass_mₑ": 2.3, "electron_masses_by_direction_mₑ": {"at 2° from a": 0.94, "at 15° from b": 5.1, "at 2° from the normal to the ab plane": 38}, "electron_density_of_states_mass_mₑ": 2.7, "effective_density_of_conduction_states_at_300_K_per_cm3": 1.1e+20, "conduction_bottom_at": "zone-boundary point k = (0, 0, 0.5)", "distance_to_the_next_conduction_band_eV": 0.11, "hole_mass_mₑ": 10, "hole_masses_by_direction_mₑ": {"along a": 3.4, "at 4° from c": "over 50", "at 3° from the normal to the ac plane": "over 50"}, "hole_density_of_states_mass_mₑ": 8.6, "effective_density_of_valence_states_at_300_K_per_cm3": 6.3e+20, "valence_top_at": "zone-boundary point k = (0, 0, 0.5)", "distance_to_the_next_valence_band_eV": 0.13}, "ground_state": {"method": "r²SCAN+rVV10", "program": "dft", "energy_above_hull_meV_per_atom": 218, "magnetic_order": "none"}, "notes_on_the_results": {"notes": ["Holes, whose edge lies at the zone-boundary point k = (0, 0, 0.5): 3.40 mₑ along a, 220 at 4° from c and 1100 at 3° from the normal to the ac plane, with a harmonic mean of 10.0. Their density-of-states mass, with all bands and valleys, is 8.58 mₑ. At the edge's own wavevector, the next band lies 0.15 eV lower. Among the states within 0.1 eV of the edge, that vertical distance falls to about 0.13 eV.", "The remaining notes are on the crystal's structure and ground state.", "Its volume ends 6% smaller than in the measured structure from which it began. The calculation leaves out thermal and zero-point expansion."], "on_the_method": {"known_error": "We have no test on crystals of molecules or on bands as narrow as its holes', whose masses depend strongly on the functional, and whose real carriers often hop as small polarons."}}, "run_times": {"this_property": ["r²SCAN+rVV10 single point with band energies, 6 runs (80 atoms, 18 k-points): from 17 s (bands at 1 k-point) to 3.1 min (bands at 320 k-points) on 16 vCPUs (Intel Xeon), summing to 8.7 min.", "BoltzTraP2, band interpolation and Boltzmann transport (80 atoms, 7 bands, 407 irreducible k-points): 6 s on 4 vCPUs (AMD EPYC).", "Together these used 2.3 vCPU-hours."]}}